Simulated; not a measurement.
{"material": "amorphous Ta₅₄Ba₃₁Zr₁₅ oxide", "family": "optical oxide films and glasses", "design": {"base": "Ta", "second": "Zr", "second_percent": 15, "third": "Ba", "third_percent": 31, "fourth": null, "fourth_percent": 0}, "nominal_atomic_percent": {"Ba": 10.47, "O": 66.22, "Ta": 18.24, "Zr": 5.07}, "method": "One cell of this glass, which learned potentials quenched from the melt and DFT then relaxed. One cell's values scatter about the glass's. Springs kept the hot anions from pairing. So fast a quench leaves more disorder than a real glass has, and the composition may really crystallise or unmix. VASP then calculated the cells in r²SCAN+rVV10 at one k-point, without spin. A cell counts as relaxed if no force is over 0.15 eV/Å. A learned potential proposes how the ions follow a strain or a field, and directions in which it slides are pinned. That can leave one cell's modulus a fifth too high. The moduli are Voigt's averages, an upper bound. Neighbours are counted within 1.32 times the cation's usual distance to its three nearest anions, and their means are over the cations. The mean bond length averages each kind of bond's median. The formation energy is from the elements' crystals and molecules, whose runs had their own cutoff and k-meshes, with no correction. The electrons' responses are plain r²SCAN's. The spectrum is of independent electrons on a finer mesh, with the empty bands raised by HSE06's shift. Tauc's line is fitted where α is 30,000 to 200,000 per cm, and no gap is given where it ends well below the cells' lowest transitions. The index is at 633 nm, from ε∞ in a finite field, with that spectrum's dispersion.", "check_against_measurements": {"summary": "Against measurements on dense films and bulk glasses of oxides and oxynitrides, this method's mean error, and its root-mean-square error in a change, were: density 1% low and 5% (45 cases); Young's modulus 18% low and 21% (29 cases); index 1% high and 3% (34 cases); dielectric constant κ 3% low and 37% (76 cases); Tauc gap 13% low and 23% (31 cases, and 1 with no value). Over amorphous materials of all sorts, they were 1% high and 2% for 50 bond lengths, and 1% high and 13% for 53 coordination numbers. No formation energy or thermal conductivity was compared.", "properties": {"density": {"bar": "met", "least_change_taken_as_resolved": "12%"}, "Young's modulus": {"bar": "missed, with an error in a change of 21% (23% among films), against a bar of 11% and 64% for predicting no change", "least_change_taken_as_resolved": "26%"}, "refractive index": {"bar": "missed, with an error in a change of 4.1% among films, against a bar of 3.5% and 19% for predicting no change", "least_change_taken_as_resolved": "7%"}, "dielectric constant κ": {"bar": "missed, with an error in a change of 37% (45% among films), against a bar of 15% and 90% for predicting no change", "least_change_taken_as_resolved": "57%"}, "Tauc gap": {"bar": "missed, with an error in a change of 23%, against a bar of 9% and 39% for predicting no change", "least_change_taken_as_resolved": "26%"}, "mean bond length": {"bar": "missed, with an error in a change of 2.7% among films, against a bar of 2% and 22% for predicting no change", "least_change_taken_as_resolved": "4%"}, "mean coordination number": {"bar": "missed, with an error in a change of 13% (15% among films), against a bar of 10% and 69% for predicting no change", "least_change_taken_as_resolved": "17%"}}}, "atoms_in_the_cell": {"Ba": 11, "O": 66, "Ta": 18, "Zr": 5}, "density_g_per_cm3": 6.852, "youngs_modulus_gpa": 90.213, "mean_coordination": 6.559, "mean_bond_length_angstrom": 2.326, "formation_energy_ev_per_atom": -3.289, "static_dielectric_constant": 19.541, "refractive_index": 2.018, "tauc_gap_ev": 4.846, "bulk_modulus_gpa": 75.111, "shear_modulus_gpa": 34.702, "electronic_dielectric_constant": 3.93, "hse06_gap_between_levels_at_gamma_ev": 4.883, "failures": [], "structure_from_the_learned_potential": {"cubic_cell_side_angstrom": 11.584, "positions_angstrom": {"Ba": [[1.309, 9.364, 8.821], [10.836, 4.41, 2.129], [4.935, 11.455, 0.983], [5.009, 7.847, 10.099], [6.129, 4.525, 6.747], [10.541, 6.286, 6.904], [11.55, 1.028, 0.047], [8.992, 0.12, 3.61], [10.931, 8.7, 2.205], [2.183, 3.816, 5.26], [3.274, 6.715, 2.179]], "O": [[10.615, 2.082, 8.753], [11.246, 11.156, 2.146], [4.14, 5.45, 9.199], [10.512, 6.676, 0.515], [9.573, 11.419, 9.673], [4.651, 1.535, 10.41], [7.36, 10.042, 1.041], [8.782, 10.488, 7.07], [7.715, 1.126, 8.019], [2.1, 6.855, 9.782], [3.881, 5.814, 6.506], [2.88, 4.259, 2.885], [2.969, 2.939, 9.024], [1.534, 4.671, 7.707], [5.07, 0.807, 8.003], [6.965, 0.582, 10.868], [3.576, 8.025, 7.945], [8.027, 2.699, 10.012], [2.599, 0.518, 4.919], [4.677, 2.449, 5.441], [1.501, 9.552, 3.551], [1.272, 9.853, 6.231], [7.531, 7.389, 11.483], [9.133, 4.101, 7.712], [8.907, 7.767, 8.698], [8.145, 4.248, 1.458], [4.384, 1.861, 2.709], [1.343, 5.357, 0.744], [4.662, 9.965, 5.859], [1.448, 1.142, 9.557], [11.143, 7.362, 9.726], [1.056, 2.265, 2.658], [7.13, 1.678, 2.39], [6.806, 6.491, 2.5], [9.613, 1.643, 6.189], [1.401, 8.138, 0.569], [8.431, 7.987, 5.966], [9.521, 9.153, 11.267], [9.08, 0.467, 0.698], [9.054, 5.443, 10.117], [5.681, 4.1, 3.109], [10.989, 4.234, 5.332], [3.39, 10.694, 10.074], [5.819, 3.363, 8.998], [9.925, 3.021, 11.562], [11.339, 11.35, 7.587], [8.592, 5.413, 4.807], [7.359, 2.983, 5.052], [1.032, 2.121, 6.909], [1.379, 7.241, 6.845], [2.989, 3.168, 0.2], [4.98, 5.527, 0.352], [9.63, 2.636, 3.598], [6.22, 8.15, 7.57], [11.581, 0.344, 4.749], [0.001, 4.137, 9.716], [7.341, 9.819, 9.498], [11.579, 7.395, 4.421], [6.089, 3.26, 0.262], [8.214, 8.438, 3.121], [6.018, 0.402, 4.583], [3.149, 7.656, 4.688], [6.042, 6.954, 5.096], [5.192, 8.499, 1.309], [2.776, 0.084, 7.446], [2.48, 0.511, 1.525]], "Ta": [[1.077, 0.247, 6.242], [6.99, 8.221, 1.491], [9.607, 3.685, 9.512], [1.438, 8.335, 5.09], [2.758, 6.169, 7.976], [6.409, 1.606, 9.272], [7.771, 7.058, 4.487], [7.856, 9.009, 7.839], [6.344, 4.766, 1.552], [2.803, 2.644, 1.978], [9.379, 3.322, 5.251], [0.836, 6.696, 11.205], [5.988, 2.193, 3.914], [1.082, 2.948, 8.644], [9.44, 7.238, 10.597], [8.432, 10.747, 11.03], [3.324, 0.729, 9.22], [9.6, 0.577, 7.802]], "Zr": [[8.061, 2.333, 0.537], [4.603, 8.055, 6.19], [4.434, 0.386, 5.962], [4.44, 3.86, 10.509], [1.313, 11.579, 3.08]]}}, "structure_relaxed_by_dft": {"cubic_cell_side_angstrom": 11.503, "positions_angstrom": {"Ba": [[1.263, 9.272, 8.789], [10.758, 4.462, 2.297], [4.923, 11.392, 1.062], [4.94, 7.903, 10.019], [6.142, 4.573, 6.79], [10.465, 6.244, 6.844], [11.49, 1.116, 0.061], [8.902, 0.074, 3.633], [10.849, 8.635, 2.116], [2.205, 3.782, 5.206], [3.204, 6.738, 2.099]], "O": [[10.569, 2.09, 8.71], [11.177, 11.082, 2.087], [4.182, 5.422, 9.078], [10.378, 6.562, 0.483], [9.56, 11.346, 9.631], [4.629, 1.529, 10.36], [7.349, 10.017, 1.084], [8.736, 10.419, 6.992], [7.666, 1.111, 7.935], [2.075, 6.706, 9.701], [3.87, 5.767, 6.421], [2.896, 4.298, 2.838], [2.981, 2.893, 8.923], [1.519, 4.62, 7.634], [5.054, 0.743, 7.98], [6.904, 0.549, 10.824], [3.505, 7.979, 7.864], [8.008, 2.626, 9.968], [2.602, 0.464, 4.871], [4.643, 2.426, 5.447], [1.507, 9.462, 3.475], [1.243, 9.728, 6.168], [7.426, 7.373, 11.395], [9.074, 4.055, 7.619], [8.819, 7.703, 8.612], [8.094, 4.275, 1.494], [4.346, 1.886, 2.726], [1.275, 5.24, 0.78], [4.652, 9.865, 5.738], [1.443, 1.124, 9.497], [11.025, 7.222, 9.609], [1.064, 2.283, 2.725], [7.081, 1.679, 2.405], [6.746, 6.491, 2.5], [9.599, 1.612, 6.156], [1.332, 8.019, 0.477], [8.364, 7.948, 5.938], [9.459, 9.067, 11.18], [9.042, 0.511, 0.697], [8.822, 5.396, 10.017], [5.658, 4.108, 3.146], [10.949, 4.213, 5.255], [3.391, 10.567, 10.036], [5.821, 3.341, 8.963], [9.872, 3.099, 11.491], [11.279, 11.238, 7.555], [8.592, 5.387, 4.734], [7.317, 3.003, 5.078], [1.038, 2.082, 6.846], [1.365, 7.142, 6.738], [2.939, 3.161, 0.162], [4.927, 5.52, 0.341], [9.531, 2.594, 3.585], [6.143, 8.062, 7.528], [11.487, 0.298, 4.702], [11.503, 4.184, 9.646], [7.287, 9.772, 9.433], [11.477, 7.28, 4.296], [6.047, 3.245, 0.294], [8.18, 8.423, 3.102], [6.024, 0.405, 4.574], [3.125, 7.57, 4.6], [6.017, 6.885, 5.057], [5.119, 8.528, 1.328], [2.764, 0.035, 7.402], [2.445, 0.565, 1.478]], "Ta": [[1.082, 0.203, 6.19], [6.918, 8.205, 1.497], [9.546, 3.683, 9.469], [1.409, 8.226, 5.006], [2.75, 6.11, 7.906], [6.387, 1.575, 9.23], [7.742, 7.019, 4.432], [7.776, 8.95, 7.754], [6.283, 4.76, 1.559], [2.78, 2.666, 1.96], [9.326, 3.293, 5.256], [0.764, 6.524, 11.087], [5.953, 2.218, 3.934], [1.07, 2.92, 8.57], [9.31, 7.174, 10.496], [8.384, 10.688, 10.97], [3.319, 0.696, 9.178], [9.543, 0.556, 7.766]], "Zr": [[8.027, 2.361, 0.591], [4.567, 7.96, 6.111], [4.425, 0.357, 5.933], [4.416, 3.853, 10.428], [1.305, 0.0, 3.047]]}}, "run_times": ["melt and quench on the learned potential PET-MAD-S 1.6 (with VASP's single points, to correct its pressure), 6 runs (98 to 100 atoms): 6,639 to 11,992 s each on 4 vCPUs (AMD EPYC, Intel Xeon).", "r²SCAN+rVV10 relaxation in VASP, 6 runs (98 to 100 atoms): 743 to 2,245 s each on 16 vCPUs (AMD EPYC, Intel Xeon).", "r²SCAN response to a field in VASP, 4 runs (98 to 100 atoms): 1,295 to 3,207 s each on 16 vCPUs (AMD EPYC, Intel Xeon).", "r²SCAN+rVV10 force constants in VASP, 4 runs (98 to 100 atoms): 757 to 1,261 s each on 16 vCPUs (AMD EPYC).", "r²SCAN+rVV10 elastic constants in VASP, 6 runs (98 to 100 atoms): 1,028 to 1,860 s each on 16 vCPUs (AMD EPYC, Intel Xeon).", "HSE06 levels in VASP, 4 runs (98 to 100 atoms): 237 to 541 s each on 16 vCPUs (AMD EPYC).", "r²SCAN optical spectrum in VASP, 4 runs (98 to 100 atoms): 1,011 to 1,642 s each on 16 vCPUs (AMD EPYC)."]}